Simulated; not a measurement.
{"formula": "CuRuO4", "space_group": "I4_1/a", "property": "phonon spectrum", "method": {"name": "harmonic phonons by finite displacements in r²SCAN+rVV10", "program": "Our DFT code for the forces and phonopy 4.13 for the interpolation, with our own scripts for the force constants and sums", "known_error": "In our tests of r²SCAN, 11 of 136 crystals with a measured structure had an imaginary mode, and in 7 crystals whose lowest mode was at 20i to 73i cm⁻¹, VASP's lay within 9 cm⁻¹ of it."}, "notes": ["The force constants are from frozen waves at 4 distinct wavevectors, on a superlattice that is at least 9 Å across.", "The electrons are smeared by 0.15 eV, which weakens any anomaly that comes from the Fermi surface.", "The zone's boundary is listed only where a wave doubles the cell.", "In a metal an imaginary mode can depend on the functional: in our test on a compound without moments, one of about 70i cm⁻¹ in r²SCAN was a real 75 in PBEsol.", "The k-points can move a metal's low modes far: in our tests a denser mesh raised one by half in one metal, and made a large imaginary one real in another.", "The dispersion's lines are in the reciprocal axes of the conventional cell, and run from Γ up to the wave that doubles the primitive cell. A point with * is interpolated, which is least sure for the lowest branches, and can make a real mode imaginary. On a superlattice under 10 Å across, a low mode with * can be off by half or more, as one was in our test of HfVGe.", "A negative frequency is an imaginary one.", "Wavevectors q are in the reciprocal axes of the conventional cell.", "The remaining notes are on the crystal's structure and ground state.", "r²SCAN binds monovalent Cu in oxides too weakly against divalent Cu and the metal, by about 0.1 eV for each Cu atom in our test against measurement. So it makes Cu₂O unstable against CuO and Cu, though the real one is stable."], "caution": "Some of these results are doubtful; see the notes after them.", "values": {"has_imaginary_modes": true, "most_imaginary_frequency_cm-1": -94, "most_imaginary_at": "q = (0, 0, 1)", "highest_frequency_cm-1": 829, "optical_frequencies_at_gamma_cm-1": [-44, -40, 92, 108, 108, 147, 147, 169, 170, 176, 176, 187, 260, 260, 312, 339, 339, 347, 347, 367, 367, 370, 375, 393, 400, 719, 760, 785, 785, 789, 797, 802, 802], "frequencies_at_zone_boundary_cm-1": {"q = (0, 0, 1)": [-94, -94, 39, 39, 64, 64, 90, 90, 151, 151, 166, 166, 171, 171, 265, 265, 308, 308, 319, 319, 338, 338, 352, 352, 375, 375, 400, 400, 729, 729, 782, 782, 794, 794, 806, 806], "q = (1/2, 0, 1/2)": [-24, -23, 39, 47, 99, 101, 106, 129, 138, 148, 158, 159, 189, 199, 229, 252, 274, 285, 303, 322, 330, 334, 348, 368, 369, 389, 399, 405, 741, 746, 749, 757, 774, 800, 807, 829], "q = (1/2, 1/2, 0)": [17, 17, 54, 54, 87, 87, 88, 88, 138, 138, 148, 148, 204, 204, 252, 252, 298, 298, 321, 321, 334, 334, 345, 345, 371, 371, 400, 400, 737, 737, 751, 751, 795, 795, 798, 798]}, "dispersion_cm-1": {"(ζ, 0, 0)": {"ζ = 0": [-44, -40, 0, 0, 0, 92, 108, 108, 147, 147, 169, 170, 176, 176, 187, 260, 260, 312, 339, 339, 347, 347, 367, 367, 370, 375, 393, 400, 719, 760, 785, 785, 789, 797, 802, 802], "ζ = 1/2*": [-36, 29, 33, 46, 96, 102, 115, 121, 141, 145, 158, 159, 186, 205, 230, 253, 274, 275, 315, 322, 324, 337, 348, 365, 371, 388, 400, 405, 742, 747, 748, 757, 775, 800, 807, 829], "ζ = 1": [-94, -94, 39, 39, 64, 64, 90, 90, 151, 151, 166, 166, 171, 171, 265, 265, 308, 308, 319, 319, 338, 338, 352, 352, 375, 375, 400, 400, 729, 729, 782, 782, 794, 794, 806, 806]}, "(ζ, ζ, 0)": {"ζ = 0": [-44, -40, 0, 0, 0, 92, 108, 108, 147, 147, 169, 170, 176, 176, 187, 260, 260, 312, 339, 339, 347, 347, 367, 367, 370, 375, 393, 400, 719, 760, 785, 785, 789, 797, 802, 802], "ζ = 1/4*": [-32, -26, 47, 57, 71, 98, 115, 118, 127, 134, 152, 165, 189, 196, 233, 243, 264, 309, 315, 328, 339, 346, 350, 355, 371, 382, 400, 401, 733, 743, 756, 770, 787, 793, 801, 821], "ζ = 1/2": [17, 17, 54, 54, 87, 87, 88, 88, 138, 138, 148, 148, 204, 204, 252, 252, 298, 298, 321, 321, 334, 334, 345, 345, 371, 371, 400, 400, 737, 737, 751, 751, 795, 795, 798, 798]}, "(0, 0, ζ)": {"ζ = 0": [-44, -40, 0, 0, 0, 92, 108, 108, 147, 147, 169, 170, 176, 176, 187, 260, 260, 312, 339, 339, 347, 347, 367, 367, 370, 375, 393, 400, 719, 760, 785, 785, 789, 797, 802, 802], "ζ = 1/2*": [-75, -74, 26, 26, 35, 83, 99, 99, 149, 149, 155, 173, 174, 174, 242, 262, 262, 319, 327, 327, 351, 351, 356, 364, 371, 371, 387, 406, 720, 747, 783, 783, 792, 796, 804, 804], "ζ = 1": [-94, -94, 39, 39, 64, 64, 90, 90, 151, 151, 166, 166, 171, 171, 265, 265, 308, 308, 319, 319, 338, 338, 352, 352, 375, 375, 400, 400, 729, 729, 782, 782, 794, 794, 806, 806]}}, "density_of_states": {"bin_width_cm-1": 50, "percent_of_modes": [5, 8, 11, 9, 5, 6, 15, 12, 3, 0, 0, 0, 0, 0, 6, 10, 6], "percent_imaginary": 4.5}, "mean_frequency_cm-1": null, "zero_point_energy_meV_per_atom": null, "vibrational_entropy_J_per_K_mol_atoms": null, "isochoric_heat_capacity_J_per_K_mol_atoms": null}, "structure": {"origin_choice": 2, "cell": {"a": 4.666, "c": 12.334}, "sites": [["Cu", "4a", 0, 0.25, 0.125], ["Ru", "4b", 0, 0.25, 0.625], ["O", "16f", 0.2146, -0.0014, 0.6939]], "relaxed_in": "r²SCAN+rVV10", "starting_structure": "a calculated one from the Alexandria database"}, "ground_state": {"method": "r²SCAN+rVV10", "program": "our DFT code", "energy_above_hull_meV_per_atom": 163, "magnetic_order": "none"}, "notes_on_the_results": {"notes": ["The imaginary modes weren't calculated again with more k-points, although too few can make one where the bands are steep.", "There are imaginary modes at 3 of the 4 wavevectors that were calculated. The lowest calculated mode is 94i cm⁻¹ at the zone-boundary point q = (0, 0, 1). It has 43% of its kinetic energy on Cu, 31% on Ru and 26% on O. Cu moves furthest. So the crystal, as calculated, would distort at 0 K, unless zero-point motion prevents it. Heat can make such a structure stable, which harmonic phonons can't show.", "The sums over the modes don't count as values, since they need every mode to be real. With every imaginary mode, which is 4.5% of all, taken as a real one of the same size, the sums over the zone give a mean frequency of 344 cm⁻¹, a zero-point energy of 63.9 meV per atom, and at 298 K an entropy of 24.8 and a heat capacity of 19.2 J/(K·mol of atoms). The lowest gap in the spectrum runs from 406 to 719 cm⁻¹.", "It's calculated as a metal, without LO–TO splitting, so if the real crystal has a gap, the top of each band of modes may be too low.", "The remaining notes are on the crystal's structure and ground state.", "The crystal's relaxation moved far from the starting structure.", "Another structure of this formula, one from Alexandria in space group Pnc2, lies 133 meV per atom below the crystal."]}, "run_times": {"this_property": ["Our DFT code, r²SCAN+rVV10 single point, 43 runs: from 8 s (12 atoms, 512 k-points) to 64 s (24 atoms, 256 k-points) on 16 vCPUs, summing to 21 min.", "phonopy, phonon spectrum and thermal properties from given force constants (12 atoms): 3 s on 4 vCPUs (Intel Xeon).", "phonopy, phonon density of states from given force constants (12 atoms): 2 s on 4 vCPUs (Intel Xeon).", "phonopy, phonon dispersion from given force constants (12 atoms): 1 s on 4 vCPUs (Intel Xeon).", "Together these used 5.6 vCPU-hours."]}}